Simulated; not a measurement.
{"formula": "Ta3Au4", "space_group": "I4/mmm", "property": "plasma frequency and Fermi velocity", "method": {"name": "r²SCAN", "program": "The DFT code and BoltzTraP2 26.3.1", "known_error": "In our tests on 28 metals, its plasma frequencies missed the measured ones by 13% in the median and were mostly too high, most of all in the magnets Fe and FeSn, at 1.7 and 2.6 times the measured."}, "notes": ["BoltzTraP2 interpolated the bands from 198 irreducible k-points. The sums over the Fermi surface are at 300 K, without spin–orbit coupling. The plasma frequency is Drude's, unscreened. All electrons are taken to have one mean free path λ, which isn't calculated. Correlations that make electrons heavier are left out."], "caution": "The crystal's structure or ground state is in some doubt; see the notes after the results.", "structure": {"cell": {"a": 3.434, "c": 20.693}, "sites": [["Ta", "2a", 0, 0, 0], ["Ta", "4e", 0, 0, 0.2857], ["Au", "4e", 0, 0, 0.1408], ["Au", "4e", 0, 0, 0.4292]], "relaxed_in": "r²SCAN", "starting_structure": "a calculated one from the Alexandria database"}, "values": {"plasma_frequency_eV": 3.31, "rms_fermi_velocity_1e5_m_per_s": 3.22, "resistivity_times_mean_free_path_1e-16_ohm_m2": 15.6, "lowest_plasma_frequency_eV": 1.75, "highest_plasma_frequency_eV": 3.86, "resistivity_times_mean_free_path_along_best_axis_1e-16_ohm_m2": 11.4, "resistivity_times_mean_free_path_along_worst_axis_1e-16_ohm_m2": 58.0}, "ground_state": {"method": "r²SCAN", "program": "dft", "energy_above_hull_meV_per_atom": 65, "magnetic_order": "none", "kind_of_order_is_decided_in_this_method": false}, "notes_on_the_results": {"notes": ["The plasma frequency is 3.86 eV in the ab plane and 1.75 along c, with a root mean square of 3.31. On their own k-mesh, these sums have 0.70 states per eV and atom at the Fermi level.", "The resistivity times λ is 11.4 × 10⁻¹⁶ Ω m² in the ab plane and 58.0 along c, with a harmonic mean of 15.6.", "The remaining notes are on the crystal's structure and ground state.", "The magnetic order is undecided, since the lowest states are too close to rank with confidence."]}, "run_times": {"this_property": ["r²SCAN single point with band energies, 2 runs (7 atoms, 400 k-points): 17 s (bands at 72 k-points) and 29 s (bands at 198 k-points) on 4 vCPUs (Intel Xeon).", "r²SCAN single point with band energies (7 atoms, 400 k-points, bands at 320 k-points): 7 s on 16 vCPUs (AMD EPYC).", "BoltzTraP2, band interpolation and Boltzmann transport, 2 runs (7 atoms, 6 bands): 3 s (72 irreducible k-points) and 3 s (198 irreducible k-points) on 4 vCPUs (Intel Xeon).", "Together these used 5.3 vCPU-minutes."]}}